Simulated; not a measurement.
{"subject": "A step of wet etching: the Si–Si bond of Si(SiH₃)₂(OH)–SiH₃, attacked in water by HO₂⁻, as an oxidant, with 3 further water molecules", "context": "The cluster is a free molecule that stands for one site of silicon, with no lattice to hold it. The etchant is met in the SC-1 clean. Clusters and etchants are crossed systematically, so this needn't be a workable etch, and one step's rate isn't a film's etch rate.", "cluster_smiles": "O[Si:1]([SiH3])([SiH3])[SiH3:2]", "etchant_smiles": "[O-:3][OH:4]", "numbered_atoms": "1 is the centre, 2 leaves it, and 3 or an atom like it attacks, and parts from 4. Protons on N, O, S and halogens are free to move, so the names are of the starting forms.", "total_charge": -1, "method": {"search": "A learned potential (OrbMol-v2), with a correction for the solvent that we fitted to DFT, searched at random for the complexes, intermediates and saddles, with protons passing directly or by way of the other molecules. It kept only paths on which the named etchant breaks the named bond, though a water may bind the centre too, and which leave the cluster's other bonds whole. So an attack by another of the molecules, on another bond or on a capping group may be faster. Most of that search ran on a quicker network that we taught to copy the potential, which then refined the lowest. All structures are closed shells, so no path by way of radicals, or of the solid's own electrons and holes, was searched.", "structures_and_vibrations": "B3LYP-D4 in PySCF, in a C-PCM continuum of water with SMD's radii (but at least 2 Å for metals), then converged the lowest candidates, followed each saddle downhill to both its ends by relaxations in short steps, and gave the vibrations, by differences of its forces. Its basis is def2-SVP on H to F, and def2-TZVP on heavier atoms without the main groups' f functions, with diffuse functions on N, chalcogens and halogens. Every structure, vibration and energy here is from DFT or beyond. ", "energies": "Final energies are single points by PySCF, in the def2-TZVPD basis with density fitting, in SMD's continuum of water at 25 °C, with SMD18's radii for Br and I and at least 2 Å for each metal. Elements past Kr have def2's scalar-relativistic core potentials, and there is no other relativity, no spin–orbit coupling and no counterpoise correction. The second continuum is C-PCM, with 1.2 times the van der Waals radii (1.32 Å for H, and at least 2.4 Å for metals) and no surface tensions. The values in a vacuum are on the same structures. There most ions with two or more negative charges don't bind their last electrons, which only the basis holds in. CCSD(T) is a composite estimate of its basis limit in a vacuum, with ωB97M-V's solvation energy added: Hartree–Fock in quadruple zeta, MP2's correlation extrapolated from triple and quadruple zeta (both by PySCF), and Psi4's DLPNO-CCSD(T) less its local MP2 in triple zeta, with its normal cut-offs, but for a tight one on pairs and looser ones on triples. The bases are jun-cc-pV(n+d)Z for H, B to F and Al to Cl, cc-pwCVnZ for the d block, and aug-cc-pwCVnZ less its highest diffuse shell for the heavier p block, with core potentials from Cu on. The d block's outer cores and the heavier p block's d shells are correlated, and other cores are frozen. On 14 small reactions of ours, the local approximation was 0.014 eV (0.6% of their mean size) from canonical CCSD(T) on average, and at most 0.04 eV (3%), and bound every complex a little too weakly.", "charges_and_bond_orders": "Charges, Wiberg's bond orders (both in intrinsic atomic orbitals) and frontier levels are ωB97M-V's in SMD. Atoms are numbered by their lines in that point's own structure, and angles are in degrees.", "free_energies": "A free energy adds to each method's energy the zero-point and thermal terms of a rigid rotor and harmonic oscillator, with Grimme's free-rotor entropy for soft modes, at 1 mol/L. Each state is the lowest arrangement that was found for it, with no symmetry number or entropy of conformers, so values are for one bond. Changes of conformer and of hydrogen bonds, the moves of protons away from an intermediate's centre or within the reactants' and products' complexes, and a metal's uptake of water are all taken to be fast.", "barriers_and_rates": "The barrier is the largest rise in free energy along the path, from the separate reactants, their complex, or any intermediate that is reached before that rise's top. B3LYP-D4, with estimated thermal terms, judges which minima off the path are so reached. But where such a minimum seemed deep enough to raise the barrier, and its way in lay within about 30 kJ/mol of that top, ωB97M-V at 25 °C settles it for all methods. Every method's barrier is along the path that is lowest by ωB97M-V, which needn't be its own lowest. Rates are Eyring's, with no tunnelling or recrossing. The continuum is that of pure water at 25 °C at every temperature, which is a rough stand-in for a hot or concentrated bath, and its own entropy is counted in the energy. Bringing molecules together costs a gas's entropy here, so a barrier from the separate reactants probably grows too fast with temperature, by roughly 15 kJ/mol in 100 K, and these rates give no reliable activation energy."}, "known_errors": "These calculations missed their check against measurements, in every method. On 31 measured rates of molecules in water, ωB97M-V's barriers are 13 kJ/mol (17%) off on average, which is over a hundredfold in rate. It orders 49 of 53 clearly different pairs of molecules' rates rightly, but its differences are about as far off as the measured ones are large. Against 19 etch rates of Si, Ge and their compounds, each taken as one site's barrier, it's 27 kJ/mol (30%) off, and orders only 16 of 21 clear pairs rightly, so it doesn't predict selectivities. Its 22 activation energies are 30 kJ/mol (51%) too low on average. No molecule tested an oxidation, fluoride's attack on Si, or any bond of Si or Ge but Si–O, and nothing tested HfO₂, ZrO₂, a low-k film or any III–V compound but AlN. For Si–Si and Si–H bonds, ωB97M-V's barriers are 4 kJ/mol (5%) off on average against five etch rates of silicon, in baths with no oxidant. In our oxidations by peroxides, ωB97M-V is on average 14 kJ/mol (about 12% of the barrier) above CCSD(T) at 100 highest saddles whose O–O is over 1.7 Å, by up to 49, but on average level with it at 292 shorter ones. So a barrier with a long O–O is probably too high, and its choice between two mechanisms with unlike O–O lengths is unreliable. The products' complex is the lowest oxidised form that was found, which may lie further steps beyond the last saddle. In our own tests, three new searches in place of the one, with an earlier and less thorough way of following them up, moved 102 barriers by 4 kJ/mol (6%) on average, 13 of them by over 10, and by at most 26. Converging and vibrating the structures again in a triple-zeta basis on every atom moved 21 smaller cases' barriers by 1.2 kJ/mol (1.4%) on average, and by at most 4. The forces leave out the grid's response. Adding it, on a finer grid, moved 34 structures' free energies by 0.3 kJ/mol on average (0.4% of a typical barrier), and by at most 3.", "separate_reactants": {"about": "The zero of every level is the cluster alone at 1 mol/L, and the etchant together with its waters at 1 mol/L, each in the continuum. The etchant's waters are arranged as in a further search, for forms with fewer hydrogen bonds, whose softer vibrations lower the free energy. ", "cluster": {"centre": "Si2", "centre's_charge": 0.52, "centre's_neighbours": [{"atoms": "Si2–Si5", "group": "SiH₃, which leaves", "length_ang": 2.355, "bond_order": 0.95, "charge": 0.36}, {"atoms": "Si2–O1", "group": "OH", "length_ang": 1.682, "bond_order": 0.74, "charge": -0.9, "hydrogen_bonds_accepted": 0, "angle_from_the_leaving_atom": 111}, {"atoms": "Si2–Si3", "group": "SiH₃", "length_ang": 2.348, "bond_order": 0.97, "charge": 0.39, "angle_from_the_leaving_atom": 110}, {"atoms": "Si2–Si4", "group": "SiH₃", "length_ang": 2.355, "bond_order": 0.95, "charge": 0.36, "angle_from_the_leaving_atom": 109}], "highest_filled_eV": -9.275, "lowest_empty_eV": 0.667}, "etchant_with_its_waters": {"molecules": "HO₂⁻ + 3 H₂O", "highest_filled_eV": -8.871, "imaginary_modes_counted_as_real_per_cm": ["54i"]}}, "mechanism": "oxidation in several steps", "lowest_path_found": [{"point": "the reactants' complex", "molecules": "Si₄H₉O⁻ + H₂O₂ + 3 H₂O", "free_energy_at_25_C_kJ_per_mol": {"ωB97M-V": -0.9, "PBE0-D3(BJ)": -5.9, "r²SCAN-D4": -8.7, "LC-ωPBE-D3(BJ)": 1.0, "CCSD(T)": -1.4, "ωB97M-V in C-PCM": -5.9}, "energy_without_thermal_terms_by_ωB97M-V_kJ_per_mol": -71.8, "centre": "Si2", "centre's_charge": 0.56, "centre's_neighbours": [{"atoms": "Si2–Si5", "group": "SiH₃, which leaves", "length_ang": 2.361, "bond_order": 0.93, "charge": 0.32}, {"atoms": "Si2–O1", "group": "O", "length_ang": 1.626, "bond_order": 0.88, "charge": -1.0, "hydrogen_bonds_accepted": 3, "angle_from_the_leaving_atom": 112}, {"atoms": "Si2–Si3", "group": "SiH₃", "length_ang": 2.362, "bond_order": 0.93, "charge": 0.32, "angle_from_the_leaving_atom": 106}, {"atoms": "Si2–Si4", "group": "SiH₃", "length_ang": 2.36, "bond_order": 0.94, "charge": 0.33, "angle_from_the_leaving_atom": 106}]}, {"point": "saddle 1", "what": "Between the two ends of its descents, Si2–O7 forms.", "unstable_mode_per_cm": "92i", "that_mode_mostly_changes": ["Si2–O7"], "free_energy_at_25_C_kJ_per_mol": {"ωB97M-V": 29.7, "PBE0-D3(BJ)": 35.8, "r²SCAN-D4": 28.7, "LC-ωPBE-D3(BJ)": 39.2, "CCSD(T)": 35.8, "ωB97M-V in C-PCM": 24.6}, "energy_without_thermal_terms_by_ωB97M-V_kJ_per_mol": -47.6, "centre": "Si2", "centre's_charge": 0.6, "centre's_neighbours": [{"atoms": "Si2–Si5", "group": "SiH₃, which leaves", "length_ang": 2.388, "bond_order": 0.89, "charge": 0.28}, {"atoms": "Si2–O1", "group": "OH", "length_ang": 1.691, "bond_order": 0.71, "charge": -0.88, "hydrogen_bonds_accepted": 1, "angle_from_the_leaving_atom": 96}, {"atoms": "Si2–Si3", "group": "SiH₃", "length_ang": 2.346, "bond_order": 0.94, "charge": 0.35, "angle_from_the_leaving_atom": 103}, {"atoms": "Si2–Si4", "group": "SiH₃", "length_ang": 2.352, "bond_order": 0.93, "charge": 0.33, "angle_from_the_leaving_atom": 99}, {"atoms": "Si2–O7", "group": "O(O)", "length_ang": 2.303, "bond_order": 0.19, "charge": -0.54, "hydrogen_bonds_accepted": 2, "angle_from_the_leaving_atom": 177}]}, {"point": "intermediate 1", "what": "an adduct", "molecules": "Si₄H₁₁O₃⁻ + 3 H₂O", "free_energy_at_25_C_kJ_per_mol": {"ωB97M-V": 14.1, "PBE0-D3(BJ)": 20.0, "r²SCAN-D4": 11.3, "LC-ωPBE-D3(BJ)": 32.0, "CCSD(T)": 20.7, "ωB97M-V in C-PCM": 3.1}, "energy_without_thermal_terms_by_ωB97M-V_kJ_per_mol": -63.2, "centre": "Si2", "centre's_charge": 0.78, "centre's_neighbours": [{"atoms": "Si2–Si5", "group": "SiH₃, which leaves", "length_ang": 2.358, "bond_order": 0.9, "charge": 0.28}, {"atoms": "Si2–O1", "group": "OH", "length_ang": 1.697, "bond_order": 0.69, "charge": -0.93, "hydrogen_bonds_accepted": 0, "angle_from_the_leaving_atom": 120}, {"atoms": "Si2–Si3", "group": "SiH₃", "length_ang": 2.367, "bond_order": 0.88, "charge": 0.28, "angle_from_the_leaving_atom": 115}, {"atoms": "Si2–Si4", "group": "SiH₃", "length_ang": 2.497, "bond_order": 0.73, "charge": 0.14, "angle_from_the_leaving_atom": 91}, {"atoms": "Si2–O7", "group": "O(O)", "length_ang": 1.856, "bond_order": 0.44, "charge": -0.56, "hydrogen_bonds_accepted": 1, "angle_from_the_leaving_atom": 94}]}, {"point": "saddle 2", "what": "Between the two ends of its descents, Si5–O6 forms, Si2–Si5 breaks, O6–O7 breaks and H11 moves from O1 to O7.", "unstable_mode_per_cm": "340i", "that_mode_mostly_changes": ["O6–O7", "Si5–O6"], "free_energy_at_25_C_kJ_per_mol": {"ωB97M-V": 28.7, "PBE0-D3(BJ)": 21.8, "r²SCAN-D4": -2.3, "LC-ωPBE-D3(BJ)": 54.2, "CCSD(T)": 25.5, "ωB97M-V in C-PCM": 17.9}, "energy_without_thermal_terms_by_ωB97M-V_kJ_per_mol": -47.8, "centre": "Si2", "centre's_charge": 0.81, "centre's_neighbours": [{"atoms": "Si2–Si5", "group": "SiH₃, which leaves", "length_ang": 2.516, "bond_order": 0.64, "charge": 0.24}, {"atoms": "Si2–O1", "group": "OH", "length_ang": 1.746, "bond_order": 0.56, "charge": -0.91, "hydrogen_bonds_accepted": 1, "angle_from_the_leaving_atom": 162}, {"atoms": "Si2–Si3", "group": "SiH₃", "length_ang": 2.367, "bond_order": 0.9, "charge": 0.27, "angle_from_the_leaving_atom": 91}, {"atoms": "Si2–Si4", "group": "SiH₃", "length_ang": 2.355, "bond_order": 0.91, "charge": 0.29, "angle_from_the_leaving_atom": 92}, {"atoms": "Si2–O6", "group": "O(O)", "length_ang": 1.74, "bond_order": 0.62, "charge": -0.58, "hydrogen_bonds_accepted": 0, "angle_from_the_leaving_atom": 69}], "other_changing_bonds": [{"atoms": "Si5–O6", "length_ang": 2.488, "bond_order": 0.16}, {"atoms": "O6–O7", "length_ang": 1.594, "bond_order": 0.83}], "other_imaginary_modes_counted_as_real_per_cm": ["7i"]}, {"point": "the products' complex", "molecules": "Si₄H₉O₂⁻ + 4 H₂O", "free_energy_at_25_C_kJ_per_mol": {"ωB97M-V": -518.4, "PBE0-D3(BJ)": -494.7, "r²SCAN-D4": -508.8, "LC-ωPBE-D3(BJ)": -504.8, "CCSD(T)": -526.4, "ωB97M-V in C-PCM": -523.4}, "energy_without_thermal_terms_by_ωB97M-V_kJ_per_mol": -590.9, "centre": "Si2", "centre's_charge": 1.08, "centre's_neighbours": [{"atoms": "Si2–Si5", "group": "SiH₃(O), which leaves", "length_ang": 3.108, "bond_order": 0, "charge": 1.03}, {"atoms": "Si2–O1", "group": "O(Si)", "length_ang": 1.673, "bond_order": 0.68, "charge": -1.01, "hydrogen_bonds_accepted": 0}, {"atoms": "Si2–Si3", "group": "SiH₃", "length_ang": 2.363, "bond_order": 0.9, "charge": 0.28}, {"atoms": "Si2–Si4", "group": "SiH₃", "length_ang": 2.36, "bond_order": 0.9, "charge": 0.3}, {"atoms": "Si2–O7", "group": "O", "length_ang": 1.607, "bond_order": 0.92, "charge": -1.02, "hydrogen_bonds_accepted": 3}]}], "barrier": {"at_25_C_kJ_per_mol": {"ωB97M-V": 30.6, "PBE0-D3(BJ)": 41.8, "r²SCAN-D4": 37.4, "LC-ωPBE-D3(BJ)": 54.2, "CCSD(T)": 37.2, "ωB97M-V in C-PCM": 30.5}, "range_over_the_methods_kJ_per_mol": 23.7, "that_range_as_percent_of_ωB97M-V's_barrier": 78, "by_ωB97M-V_it_runs": "from the reactants' complex to saddle 1", "its_parts_by_ωB97M-V_kJ_per_mol": {"energy_in_a_vacuum": 15.5, "the_continuum": 8.7, "zero_point_energy": 1.0, "thermal_enthalpy": -2.8, "minus_T_times_entropy": 8.2}, "the_same_rise_by_the_structures'_B3LYP-D4_kJ_per_mol": 48.3}, "rates": [{"celsius": 25, "barrier_by_ωB97M-V_kJ_per_mol": 30.6, "log10_of_the_rate_per_second_with_1_mol_per_L_of_etchant": {"ωB97M-V": 7.4, "PBE0-D3(BJ)": 5.5, "r²SCAN-D4": 6.2, "LC-ωPBE-D3(BJ)": 3.3, "CCSD(T)": 6.3, "ωB97M-V in C-PCM": 7.4}, "log10_of_the_dilute_rate_constant_from_the_separate_reactants_by_ωB97M-V_L_per_mol_s": 7.6}, {"celsius": 80, "barrier_by_ωB97M-V_kJ_per_mol": 41.5, "log10_of_the_rate_per_second_with_1_mol_per_L_of_etchant": {"ωB97M-V": 6.7, "PBE0-D3(BJ)": 5.8, "r²SCAN-D4": 6.9, "LC-ωPBE-D3(BJ)": 3.1, "CCSD(T)": 5.8, "ωB97M-V in C-PCM": 7.5}}], "net_reaction": {"about": "That bond's reaction with the neutral reagent, between separate molecules in the continuum with no explicit water, each at 1 mol/L but for water, which is pure. The path's own products may differ from these, as by taking up water. Against eight measured equilibria, ωB97M-V's net reactions are 28 kJ/mol (109%) too favourable for the four in which HF replaces a borate's OH, and 6 (47%) off on average for the rest.", "smiles": "OO + O[Si]([SiH3])([SiH3])[SiH3] >> O + O[Si]([SiH3])([SiH3])O[SiH3]", "free_energy_at_25_C_kJ_per_mol": {"ωB97M-V": -517.2, "PBE0-D3(BJ)": -489.3, "r²SCAN-D4": -503.6, "LC-ωPBE-D3(BJ)": -505.8, "CCSD(T)": -525.8, "ωB97M-V in C-PCM": -519.5}, "energy_without_thermal_terms_by_ωB97M-V_kJ_per_mol": -532.8}, "other_saddles_or_held_points": {"about": "These are the structures' own B3LYP-D4 energies, with no thermal terms, above the reactants' complex. None is on the paths above.", "list": [{"between": ["the reactants' complex", "an intermediate with the bond whole"], "is_a_saddle": true, "energy_kJ_per_mol": 37.1, "changing_bonds_ang": ["Si–O 3.18"]}, {"between": ["intermediate 1", "an intermediate with the bond whole"], "is_a_saddle": true, "energy_kJ_per_mol": 51.2, "changing_bonds_ang": ["Si–O 2.77", "Si–O 2.04"]}, {"between": ["the products' complex", "an intermediate with the bond whole"], "is_a_saddle": true, "energy_kJ_per_mol": 54.2, "changing_bonds_ang": ["Si–Si 2.43", "Si–O 2.61", "O–O 1.63"]}]}, "starts_in_the_search": 8577, "series": ["Si–SiH₃, with OH or SiH₃ on the centre, in which what changes is the number of SiH₃ groups on the centre", "Si(OH)–SiH₃, with SiH₃ or GeH₃ on the centre, in which what changes is the number of GeH₃ groups on the centre", "M(OH) with three M′H₃ groups, one of which leaves, in which what changes is the elements M and M′", "Si(SiH₃)(OH)R–SiH₃, in which what changes is the group R on the centre", "Si(SiH₃)₂(OH)–SiH₃ with each etchant"], "structures_ang": {"the separate cluster": ["O 1.769 0.957 -0.796", "Si 0.400 0.199 -0.180", "Si 0.738 -2.098 -0.523", "Si 0.139 0.630 2.121", "Si -1.545 0.896 -1.312", "H 1.812 1.925 -0.749", "H 1.955 -2.570 0.191", "H -0.440 -2.839 0.001", "H 0.890 -2.403 -1.970", "H 1.317 0.153 2.893", "H -0.026 2.088 2.373", "H -1.073 -0.075 2.619", "H -1.761 2.358 -1.143", "H -2.724 0.178 -0.758", "H -1.449 0.602 -2.767"], "the reactants' complex": ["O -0.499 0.654 0.523", "Si -0.565 -0.814 -0.171", "Si 1.556 -1.631 -0.811", "Si -1.904 -0.845 -2.113", "Si -1.480 -2.442 1.274", "O 0.798 2.203 -1.939", "O -0.148 2.721 -0.975", "O -2.135 1.161 2.558", "O 1.706 1.212 1.852", "O 2.996 2.115 -0.358", "H 0.835 0.997 1.396", "H 2.503 -1.682 0.338", "H 1.436 -3.015 -1.352", "H 2.190 -0.795 -1.868", "H -3.297 -0.398 -1.822", "H -1.371 0.042 -3.185", "H -1.987 -2.224 -2.673", "H -0.728 -2.525 2.558", "H -2.903 -2.156 1.614", "H -1.437 -3.792 0.643", "H 1.647 2.179 -1.418", "H -1.547 0.972 1.771", "H -3.036 1.028 2.229", "H -0.330 1.905 -0.388", "H 1.503 1.932 2.467", "H 3.606 1.415 -0.637", "H 2.591 1.783 0.487"], "saddle 1": ["O 0.781 1.735 -0.364", "Si 0.976 0.131 0.134", "Si 1.581 -1.442 -1.499", "Si -0.294 -0.842 1.857", "Si 3.015 0.478 1.327", "O -1.106 0.860 -2.111", "O -1.025 -0.075 -0.988", "O -2.919 1.195 0.401", "O -1.076 3.080 1.359", "O -2.302 -2.283 -1.761", "H 0.129 1.800 -1.094", "H 3.043 -1.732 -1.558", "H 0.891 -2.742 -1.266", "H 1.181 -0.957 -2.852", "H -1.521 -1.570 1.437", "H 0.586 -1.826 2.554", "H -0.697 0.171 2.872", "H 2.890 1.366 2.524", "H 4.088 1.085 0.480", "H 3.572 -0.814 1.832", "H -0.663 0.381 -2.834", "H -3.349 0.584 1.017", "H -2.241 0.648 -0.092", "H -0.319 2.738 0.844", "H -1.799 2.459 1.114", "H -1.620 -2.962 -1.863", "H -1.803 -1.467 -1.469"], "intermediate 1": ["O 0.550 -1.480 -0.439", "Si 1.087 0.121 -0.272", "Si 1.231 1.290 1.782", "Si 3.343 -0.860 0.153", "Si 1.905 1.289 -2.151", "O -1.280 0.563 -1.702", "O -0.623 0.828 -0.417", "O -2.681 1.123 1.287", "O -2.198 -1.868 -0.895", "O -3.727 -1.374 1.281", "H -0.412 -1.624 -0.560", "H 2.469 2.123 1.748", "H 0.124 2.201 2.202", "H 1.416 0.325 2.908", "H 4.458 0.089 0.495", "H 3.891 -1.623 -1.022", "H 3.387 -1.867 1.269", "H 3.226 1.904 -1.818", "H 2.176 0.361 -3.291", "H 1.059 2.388 -2.705", "H -1.725 -0.304 -1.531", "H -2.329 1.450 2.128", "H -1.886 1.027 0.693", "H -2.549 -2.565 -1.469", "H -2.828 -1.779 -0.132", "H -4.678 -1.303 1.103", "H -3.406 -0.437 1.356"], "saddle 2": ["O -0.755 0.992 -1.181", "Si -0.162 -0.618 -0.857", "Si 2.118 -0.032 -0.607", "Si -0.435 -1.637 -2.963", "Si 0.252 -2.833 0.261", "O -1.379 -0.956 0.338", "O -2.573 0.090 0.486", "O 0.692 2.094 2.468", "O 0.365 3.148 -0.020", "O -1.775 1.029 2.925", "H -1.642 1.075 -0.767", "H 2.552 1.219 -1.300", "H 2.993 -1.125 -1.120", "H 2.485 0.150 0.831", "H 0.557 -2.730 -3.183", "H -0.310 -0.711 -4.129", "H -1.785 -2.266 -3.081", "H -0.809 -3.871 0.061", "H 1.492 -3.477 -0.293", "H 0.493 -2.799 1.738", "H -2.332 0.462 1.376", "H 0.639 2.492 1.561", "H 1.347 1.383 2.390", "H 1.182 3.375 -0.488", "H -0.012 2.369 -0.511", "H -0.878 1.429 2.784", "H -2.319 1.747 3.281"], "the products' complex": ["O -0.569 0.980 1.866", "Si 0.535 0.223 0.861", "Si 0.596 -2.031 1.567", "Si 2.588 1.315 1.262", "Si -2.102 1.573 1.805", "O -0.461 -3.017 -2.268", "O 0.094 0.330 -0.680", "O -2.131 -0.929 -1.393", "O 1.579 -1.074 -2.380", "O -0.244 2.746 -1.741", "H 1.043 -0.494 -1.763", "H 0.980 -2.161 3.002", "H -0.737 -2.680 1.405", "H 1.579 -2.825 0.776", "H 3.687 0.700 0.465", "H 2.992 1.246 2.696", "H 2.515 2.756 0.888", "H -2.438 2.108 3.146", "H -3.065 0.501 1.448", "H -2.205 2.662 0.800", "H 0.321 -2.432 -2.377", "H -1.316 -0.423 -1.097", "H -1.150 -2.394 -1.947", "H -0.119 1.839 -1.335", "H 1.602 -0.596 -3.223", "H -0.934 3.158 -1.200", "H -2.640 -1.079 -0.582"]}, "run_times": ["search by a learned potential (OrbMol-v2) plus a model of solvation (27 atoms): 880 s on 32 vCPUs (AMD EPYC).", "convergence of saddles, with the descents to their ends, by B3LYP-D4 in C-PCM water, in PySCF, 5 runs (27 atoms): 483 to 910 s each on 8 vCPUs (AMD EPYC).", "relaxation of the lowest candidates by B3LYP-D4 in C-PCM water, in PySCF, 3 runs (27 atoms): 442 to 671 s each on 8 vCPUs (AMD EPYC, Intel Xeon).", "vibrations by B3LYP-D4 in C-PCM water, in PySCF, 7 runs (15 to 27 atoms): 125 to 1,068 s each on 16 vCPUs (AMD EPYC, Intel Xeon).", "search by a learned potential (OrbMol-v2) plus a model of solvation, 3 runs (12 to 16 atoms): 21 to 329 s each on 16 vCPUs (AMD EPYC).", "relaxation of the lowest candidates by B3LYP-D4 in C-PCM water, in PySCF, 5 runs (3 to 16 atoms): 17 to 224 s each on 4 vCPUs (AMD EPYC).", "vibrations by B3LYP-D4 in C-PCM water, in PySCF, 3 runs (3 to 12 atoms): 7 to 170 s each on 4 vCPUs (AMD EPYC).", "search by a learned potential (OrbMol-v2) plus a model of solvation, 2 runs (3 to 4 atoms): 10 to 60 s each on 4 vCPUs (AMD EPYC).", "def2-TZVPD single points in PySCF, in four functionals in SMD water, and in ωB97M-V also in C-PCM and a vacuum, 10 runs (3 to 27 atoms): 18 to 1,080 s each on 4 vCPUs (AMD EPYC, Intel Xeon)."]}